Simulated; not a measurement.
{"formula": "La4Ni3O10", "space_group": "Cmce", "property": "a calculation that gave no result", "of": "relaxed structure and ground state", "method": {"name": "r²SCAN", "program": "VASP 6.6.1", "in_general": "The crystal is relaxed with density functional theory in VASP, a plane-wave PAW code, using r²SCAN, a meta-GGA functional, with spin. DFT starts from a learned potential's guess (PET-MAD or PET-OMat) where that lies near the starting structure, and from the starting structure too where the guess goes far. A few collinear magnetic orders are tried wherever a moment survives, and the relaxation keeps the starting symmetry unless such an order lowers it. All this is at 0 K, for perfectly ordered crystals, without zero-point energy, spin–orbit coupling, a Hubbard U or long-range dispersion forces. VASP gives the energies, forces and stresses, and our own optimiser moves the atoms and the cell, with the stress corrected for the finite cutoff."}, "notes": ["Its times may leave out other runs that it had begun."], "structure": {"relaxed_in": null, "starting_structure": "a measured one from the Crystallography Open Database", "before_relaxation": {"space_group": "Cmce", "cell": {"a": 5.413, "b": 27.96, "c": 5.462}, "sites": [["La", "8f", 0, 0.0674, 0.4985], ["La", "8f", 0, 0.1997, 0.4908], ["Ni", "4a", 0, 0, 0], ["Ni", "8f", 0, 0.138, 0.9963], ["O", "8e", 0.25, 0.0057, 0.25], ["O", "8e", 0.25, 0.1338, 0.25], ["O", "8e", 0.25, 0.3549, 0.25], ["O", "8f", 0, 0.0689, 0.9553], ["O", "8f", 0, 0.2147, 0.0301]]}}, "notes_on_the_results": {"notes": ["It was stopped before it finished."]}, "run_times": {"this_calculation": ["The learned potential PET-OMat, first guess at the structure, which DFT may not use (34 atoms): 14 s on 4 vCPUs (AMD EPYC).", "VASP, r²SCAN single point, 3 runs (34 atoms, light settings): from 3.1 h (20 k-points, spin-polarised) to 4.5 h (30 k-points) on 4 vCPUs, summing to 11 h.", "VASP, r²SCAN single point, 15 runs (spin-polarised): from 88 min (34 atoms, 30 k-points, light settings) to 5.8 h (68 atoms, 24 k-points, light settings) on 16 vCPUs, summing to 52 h.", "VASP, r²SCAN single point, 2 runs (68 atoms, spin-polarised): 7.3 h (50 k-points) and 9.7 h (30 k-points, light settings) on 32 vCPUs (AMD EPYC).", "The learned potential PET-OMat, finite-difference Hessian to precondition DFT's relaxation, 6 runs: from 10 s (34 atoms) to 15 s (68 atoms) on 4 vCPUs, summing to 74 s.", "VASP, r²SCAN relaxation, 3 runs (34 atoms, spin-polarised): from 5.0 h (60 k-points, 7 steps) to 7.0 h (100 k-points, 12 steps) on 32 vCPUs, summing to 17 h.", "VASP, r²SCAN relaxation, with its SCF unconverged, 2 runs (34 atoms, 20 k-points, spin-polarised): 3.0 to 4.0 h each on 16 vCPUs.", "VASP, check of an input that wasn't run, unfinished: 2 s on 16 vCPUs (Intel Xeon).", "VASP, r²SCAN single point, unfinished (68 atoms, 30 k-points, spin-polarised, light settings): 10 h on 32 vCPUs (AMD EPYC).", "VASP, r²SCAN single point, unfinished (68 atoms, 15 k-points, spin-polarised, light settings): 6.0 h on 16 vCPUs (AMD EPYC).", "VASP, r²SCAN relaxation, unfinished, 2 runs (spin-polarised): 5.0 h (34 atoms, 100 k-points) and 5.0 h (68 atoms, 30 k-points) on 32 vCPUs (AMD EPYC).", "Together these used 2819 vCPU-hours."]}}